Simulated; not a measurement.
{"material": "amorphous SiO₂/largely crystalline HfO₂ with an oxide layer of 50% B and 50% Dy", "family": "dipole layers between amorphous silica and largely crystalline hafnia", "design": {"dopant": "B", "codopant": "Dy", "share": 50}, "added_cations_1e14_per_cm2": {"B": 3.63, "Dy": 3.63}, "method": "Learned potentials made this structure. NEP89 quenched the two films, and PET-MAD relaxed them, and then, with every mass set to 25 u, melted the middle of the stack at 5000 K, held it at 3200 K for 4.5 ps, cooled it to 1400 K in 9 ps and then to 100 K, and relaxed it. r²SCAN in our DFT code at 500 eV (PAW, Γ point, dipole correction) then relaxed it for up to 12 steps, towards 0.12 eV/Å. Atoms tagged 0 stayed where the potentials put them, and those tagged 2 moved as one body. The undoped stacks' and crystalline oxides' values were calculated beforehand in our DFT code, with the same PAW files. A threshold shift is the vacuum step of a blank, which is the same stack with a layer of HfO₂, less this stack's. The learned potential is poor for open 4f shells, so it melted Y in place of Dy, and only the DFT relaxation tells the two apart. There Dy is trivalent, with its 4f electrons held in the core, so their levels are left out of the gap.", "check_against_measurements": "This method missed its check: for six elements, differences between mean shifts were 0.32 V off, where 0.25 was allowed and predicting no change gives 0.44. That supports a large change's direction, and not its size. The other quantities are unchecked. No measured shift was compared for B. Measured with Dy alone, in other stacks: about −0.25 V from a 1 nm cap, of which an unknown share reached the interface (Van Elshocht et al., Journal of Vacuum Science and Technology B 27, 209, 2009).", "limits": "There is no silicon channel, gate metal or fixed charge, and the layer was put at the interface by hand. The potentials have no explicit long-range electrostatics. PET-MAD's energies favour large dipoles more than r²SCAN's do, so it probably exaggerates differences between layers. The slab's free faces can set its gap. The melt's height is fixed by an assumed volume for each oxide, which the added thickness mostly repeats.", "note": "This is one small glass. Its step scatters from glass to glass by 0.6 to 1.2 V, depending on the layer, so only the mean of many is a prediction. A state's shares are as our DFT code divides it among the atoms, and another division would give other shares.", "caution": "Some of these results are doubtful; see the notes after them.", "zero_of_the_shifts": "The blank only adds HfO₂ to HfO₂, which should shift nothing, yet its vacuum step lies 0.26 ± 0.05 V from that of the stack with no layer, for an unknown cause. So the zero of these shifts is unsure by about that much, and those from the blank were mostly more negative than the measured ones.", "threshold_shift_of_all_cells_V": {"mean": -0.361, "standard_error": 0.077, "cells": 128, "mean_from_the_stack_with_no_layer": -0.097}, "r2SCAN": {"vacuum_step_hafnia_less_silica_eV": -1.802, "slab_gap_eV": 4.179, "highest_filled_state_shares": {"Si": 0.04, "O": 0.95, "Hf": 0.0, "Dy": 0.01, "B": 0.0}, "lowest_empty_state_shares": {"Si": 0.0, "O": 0.4, "Hf": 0.59, "Dy": 0.01, "B": 0.0}, "threshold_shift_V": 0.276, "largest_force_left_eV_per_angstrom": 0.949, "dopants": {"B": {"effective_coordination_number": 3.21, "oxygen_bond_angstrom": 1.413, "share_of_its_oxygens_on_Si": 0.15, "share_of_its_oxygens_on_Hf": 0.77}, "Dy": {"effective_coordination_number": 5.44, "oxygen_bond_angstrom": 2.273, "share_of_its_oxygens_on_Si": 0.53, "share_of_its_oxygens_on_Hf": 0.65}}, "Si_O_Si_bridges": 40, "oxygens_on_one_Si": 16, "O_O_bonds": 0}, "structure_from_the_learned_potentials": {"cell_angstrom": [10.5, 10.5, 29.0], "elements": "Si Si O O Si O Si O Si Si O O O O O O Si O O Si O O Si O O O O O Si O O O O Si O O Si Si O O Si O Si Si O O Si Si O O O O O O Si O O O O O O O Si O O Si O Si Si O O Si O O O Hf Hf O Hf Hf O Hf Hf O O O O O O Hf O O O O O O O O O Hf Hf O O O Hf Hf O O O Hf O O O O Hf O Hf O O Hf Hf O Hf Hf Hf Hf O O O O O Hf O Hf O O O O O Hf O O O Hf Dy O B O Dy O Dy B O B O O O O O O O O B Dy", "tags": "10101111000111100010000110110000000110011110001110101001110001100001000111221222111212212211122122212112111212222121112212112121112222112121112211111111111111111111", "positions_angstrom": [[1.02, 3.028, 12.103], [3.743, 7.962, 6.237], [2.208, 7.466, 14.174], [6.683, 7.696, 8.132], [8.825, 4.737, 12.495], [1.285, 7.801, 9.59], [3.649, 10.167, 16.117], [2.719, 5.625, 9.294], [7.82, 4.75, 7.29], [2.595, 2.684, 7.567], [5.491, 1.182, 6.404], [0.668, 5.089, 16.14], [7.51, 6.105, 16.474], [6.701, 1.899, 13.951], [6.381, 9.604, 10.082], [7.615, 5.301, 8.809], [2.109, 6.927, 8.547], [10.08, 1.79, 8.403], [6.16, 6.948, 10.516], [6.416, 6.373, 9.017], [4.412, 10.348, 8.366], [3.906, 3.559, 7.886], [4.159, 0.345, 6.829], [5.971, 7.125, 15.026], [5.028, 8.771, 12.216], [9.396, 4.462, 7.127], [4.556, 2.79, 12.768], [4.69, 0.797, 10.968], [6.806, 7.455, 6.52], [1.114, 6.364, 7.415], [6.284, 1.548, 8.9], [2.072, 2.208, 9.003], [2.573, 7.153, 5.385], [4.028, 4.717, 9.007], [5.128, 5.672, 8.354], [0.628, 1.871, 11.026], [10.482, 8.754, 9.444], [6.64, 1.864, 7.334], [7.368, 5.939, 6.265], [0.775, 1.59, 15.843], [1.808, 1.272, 14.607], [2.277, 3.982, 11.722], [9.077, 7.854, 12.129], [9.496, 8.738, 6.592], [3.752, 9.564, 5.937], [1.523, 3.654, 6.893], [7.351, 1.266, 15.341], [0.737, 1.38, 9.478], [4.496, 4.072, 10.405], [0.493, 5.216, 5.197], [7.543, 8.383, 12.212], [6.892, 3.44, 7.057], [8.408, 4.583, 14.075], [9.544, 8.254, 8.153], [1.056, 6.641, 5.823], [9.626, 8.555, 10.776], [0.638, 10.254, 9.422], [1.556, 2.417, 13.515], [3.296, 7.754, 7.802], [2.926, 1.389, 6.676], [8.011, 1.134, 6.937], [9.915, 8.269, 13.424], [3.883, 4.023, 11.902], [10.473, 7.84, 5.64], [5.292, 7.533, 5.905], [9.605, 1.288, 6.909], [10.063, 10.273, 6.527], [5.398, 0.346, 9.605], [0.107, 3.94, 6.189], [7.954, 8.522, 6.05], [10.096, 2.412, 5.801], [6.266, 8.438, 11.204], [0.363, 2.421, 20.182], [5.759, 9.334, 19.956], [1.744, 4.047, 21.986], [8.463, 0.546, 23.368], [6.838, 2.405, 18.476], [4.462, 7.552, 21.792], [3.217, 0.548, 23.377], [5.878, 2.298, 22.267], [6.012, 4.755, 15.191], [1.304, 9.435, 18.336], [1.482, 2.23, 18.539], [9.714, 4.051, 21.782], [3.078, 2.388, 19.807], [9.713, 0.549, 21.785], [4.513, 2.302, 23.744], [4.731, 10.245, 17.379], [4.462, 0.552, 21.79], [0.63, 5.798, 22.267], [7.432, 4.163, 11.881], [8.021, 4.084, 18.062], [7.433, 0.181, 18.658], [9.712, 7.55, 21.782], [1.743, 7.55, 21.987], [5.552, 1.962, 19.961], [9.761, 2.301, 23.742], [7.321, 9.299, 23.791], [7.32, 5.794, 23.796], [0.862, 8.747, 14.665], [5.878, 9.298, 22.269], [5.158, 7.13, 17.921], [1.608, 10.369, 13.831], [2.07, 2.299, 23.803], [9.487, 7.579, 19.666], [9.23, 0.527, 19.793], [3.045, 5.862, 19.614], [2.071, 9.299, 23.802], [0.313, 9.335, 20.172], [3.215, 7.549, 23.379], [6.992, 0.548, 21.976], [4.463, 4.056, 21.792], [1.742, 0.549, 21.989], [3.04, 9.086, 19.514], [0.63, 2.298, 22.271], [6.625, 2.013, 16.565], [6.72, 5.825, 18.428], [5.591, 5.845, 20.197], [9.762, 9.295, 23.742], [8.466, 7.545, 23.368], [9.493, 4.2, 19.697], [7.319, 2.296, 23.79], [4.176, 0.422, 19.492], [4.22, 7.424, 19.654], [0.629, 9.298, 22.27], [6.244, 3.857, 13.442], [6.993, 4.049, 21.977], [0.077, 7.91, 18.029], [0.037, 3.735, 17.925], [4.476, 9.391, 14.935], [6.989, 7.546, 21.984], [3.215, 4.048, 23.378], [9.761, 5.796, 23.739], [8.466, 4.046, 23.366], [0.2, 5.808, 20.143], [8.259, 9.264, 20.312], [4.512, 5.799, 23.754], [7.483, 8.161, 18.471], [2.069, 5.799, 23.798], [4.028, 4.182, 19.697], [8.954, 1.743, 15.587], [8.262, 5.911, 19.714], [4.514, 9.301, 23.748], [5.875, 5.796, 22.275], [9.106, 4.34, 16.101], [3.309, 1.125, 15.292], [7.181, 9.339, 19.339], [5.508, 4.08, 18.352], [4.953, 0.508, 13.056], [2.259, 9.312, 16.416], [4.222, 7.341, 13.692], [1.127, 4.401, 17.172], [8.357, 2.365, 19.848], [6.496, 5.98, 15.523], [2.329, 3.916, 17.641], [0.054, 0.606, 18.279], [2.617, 0.646, 18.167], [10.181, 3.888, 12.273], [10.042, 10.046, 15.742], [9.106, 6.238, 11.985], [4.575, 5.236, 12.771], [7.156, 10.206, 15.234], [10.049, 0.865, 15.773], [6.332, 8.75, 16.555]]}, "structure_after_r2SCAN": {"cell_angstrom": [10.5, 10.5, 29.0], "elements": "Si Si O O Si O Si O Si Si O O O O O O Si O O Si O O Si O O O O O Si O O O O Si O O Si Si O O Si O Si Si O O Si Si O O O O O O Si O O O O O O O Si O O Si O Si Si O O Si O O O Hf Hf O Hf Hf O Hf Hf O O O O O O Hf O O O O O O O O O Hf Hf O O O Hf Hf O O O Hf O O O O Hf O Hf O O Hf Hf O Hf Hf Hf Hf O O O O O Hf O Hf O O O O O Hf O O O Hf Dy O B O Dy O Dy B O B O O O O O O O O B Dy", "tags": "10101111000111100010000110110000000110011110001110101001110001100001000111221222111212212211122122212112111212222121112212112121112222112121112211111111111111111111", "positions_angstrom": [[0.784, 3.066, 11.97], [3.743, 7.962, 6.237], [1.771, 7.572, 13.562], [6.683, 7.696, 8.132], [8.64, 4.795, 12.162], [1.273, 7.786, 9.599], [3.079, 10.136, 15.826], [2.733, 5.644, 9.313], [7.82, 4.75, 7.29], [2.595, 2.684, 7.567], [5.491, 1.182, 6.404], [0.317, 5.65, 16.001], [7.017, 6.693, 16.23], [6.73, 1.996, 13.615], [6.349, 9.615, 9.981], [7.615, 5.301, 8.809], [2.109, 6.927, 8.547], [10.08, 1.79, 8.403], [6.08, 6.954, 10.493], [6.416, 6.373, 9.017], [4.412, 10.348, 8.366], [3.906, 3.559, 7.886], [4.159, 0.345, 6.829], [5.377, 7.193, 14.678], [4.856, 8.815, 12.022], [9.396, 4.462, 7.127], [4.387, 2.765, 12.769], [4.673, 0.818, 10.941], [6.806, 7.455, 6.52], [1.114, 6.364, 7.415], [6.284, 1.548, 8.9], [2.072, 2.208, 9.003], [2.573, 7.153, 5.385], [4.028, 4.717, 9.007], [5.128, 5.672, 8.354], [0.562, 1.802, 10.99], [10.478, 8.756, 9.455], [6.64, 1.864, 7.334], [7.368, 5.939, 6.265], [0.274, 1.624, 15.79], [1.206, 1.318, 14.466], [2.117, 3.94, 11.682], [8.887, 7.853, 12.028], [9.496, 8.738, 6.592], [3.752, 9.564, 5.937], [1.523, 3.654, 6.893], [6.958, 1.247, 15.069], [0.74, 1.356, 9.448], [4.404, 4.012, 10.4], [0.493, 5.216, 5.197], [7.406, 8.492, 12.106], [6.892, 3.44, 7.057], [8.331, 4.713, 13.773], [9.544, 8.254, 8.153], [1.056, 6.641, 5.823], [9.67, 8.633, 10.842], [0.666, 10.234, 9.369], [1.027, 2.564, 13.492], [3.296, 7.754, 7.802], [2.926, 1.389, 6.676], [8.011, 1.134, 6.937], [9.444, 7.974, 13.529], [3.715, 3.954, 11.859], [10.473, 7.84, 5.64], [5.292, 7.533, 5.905], [9.605, 1.288, 6.909], [10.063, 10.273, 6.527], [5.378, 0.378, 9.584], [0.107, 3.94, 6.189], [7.954, 8.522, 6.05], [10.096, 2.412, 5.801], [6.149, 8.48, 11.098], [-0.43, 2.569, 19.693], [4.978, 9.47, 19.58], [0.912, 4.201, 21.537], [7.631, 0.7, 22.919], [6.082, 2.584, 17.971], [3.63, 7.706, 21.344], [2.385, 0.702, 22.928], [5.046, 2.452, 21.818], [6.091, 4.883, 15.005], [0.438, 9.506, 17.833], [0.745, 2.371, 18.062], [8.882, 4.204, 21.333], [2.295, 2.5, 19.374], [8.881, 0.703, 21.337], [3.681, 2.456, 23.295], [4.086, 10.339, 17.102], [3.63, 0.706, 21.341], [-0.202, 5.952, 21.819], [7.226, 4.199, 11.634], [7.336, 4.296, 17.528], [6.681, 0.258, 18.214], [8.88, 7.704, 21.334], [0.911, 7.704, 21.539], [4.786, 2.086, 19.446], [8.929, 2.455, 23.293], [6.489, 9.453, 23.343], [6.488, 5.948, 23.348], [0.505, 8.67, 14.513], [5.046, 9.452, 21.821], [4.435, 7.266, 17.476], [0.828, 10.446, 13.718], [1.238, 2.453, 23.354], [8.616, 7.726, 19.281], [8.412, 0.687, 19.354], [2.265, 6.032, 19.223], [1.239, 9.453, 23.353], [-0.535, 9.558, 19.672], [2.383, 7.703, 22.93], [6.16, 0.702, 21.527], [3.631, 4.21, 21.343], [0.91, 0.703, 21.54], [2.249, 9.205, 19.127], [-0.202, 2.452, 21.822], [5.975, 2.029, 16.093], [5.948, 5.946, 18.04], [4.8, 5.978, 19.743], [8.93, 9.449, 23.293], [7.634, 7.699, 22.92], [8.752, 4.34, 19.24], [6.487, 2.45, 23.342], [3.371, 0.55, 19.083], [3.424, 7.59, 19.203], [-0.203, 9.452, 21.822], [6.146, 3.89, 13.243], [6.161, 4.202, 21.528], [-0.729, 7.898, 17.694], [-0.56, 4.076, 17.469], [3.928, 9.396, 14.649], [6.157, 7.7, 21.535], [2.383, 4.202, 22.93], [8.929, 5.95, 23.29], [7.634, 4.2, 22.918], [-0.6, 5.943, 19.721], [7.442, 9.466, 20.007], [3.68, 5.953, 23.305], [6.724, 8.277, 18.218], [1.237, 5.953, 23.35], [3.214, 4.325, 19.193], [8.458, 1.382, 15.65], [7.461, 6.003, 19.351], [3.682, 9.455, 23.299], [5.043, 5.95, 21.826], [8.666, 5.094, 15.835], [2.718, 1.088, 15.074], [6.39, 9.488, 19.014], [4.771, 4.224, 17.891], [4.885, 0.475, 13.025], [1.818, 9.132, 16.176], [3.796, 7.349, 13.225], [0.627, 4.777, 16.937], [7.553, 2.535, 19.36], [6.124, 6.224, 15.227], [1.761, 4.14, 17.41], [-0.797, 0.823, 17.766], [1.791, 0.705, 17.79], [9.981, 3.977, 11.823], [9.82, 9.891, 15.917], [8.858, 6.29, 11.608], [4.373, 5.207, 12.695], [6.408, 10.271, 14.733], [9.622, 0.75, 16.058], [5.712, 8.817, 16.241]]}, "notes_on_the_results": {"known_limit": "Where our DFT code holds a lanthanide's 4f shell in the core, it uses pslibrary's PAW files with an added f projector. That projector was set by agreement with VASP, so a repeat in VASP isn't wholly independent. "}, "run_times": ["melt and quench of 2 cells with the learned potential PET-MAD, 64 runs (164 atoms): 2,063 to 5,415 s each on 4 vCPUs (AMD EPYC, Intel Xeon).", "r²SCAN relaxation in our DFT code, 128 runs (164 atoms): 121 to 945 s each on 16 vCPUs (AMD EPYC, Intel Xeon).", "HSE06 single point in our DFT code, 4 runs (164 atoms): 488 to 1,310 s each on 16 vCPUs (AMD EPYC, Intel Xeon)."]}